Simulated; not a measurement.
{"title": "The residual resistivity of RhAl (CsCl type) with C between the sites, 2.8 for each 100 of all its sites", "composition, at.%": {"Rh": 48.6, "Al": 48.6, "C": 2.8}, "the perfect crystal": "RhAl (CsCl type), Pm-3m (221)", "series": ["The residual resistivity of RhAl (CsCl type) with C between the sites", "The residual resistivity of RhAl (CsCl type) with defects, about 3 for each 100 of all the crystal's sites", "The residual resistivity of conductors with C between the sites, about 3 for each 100 of all the crystal's sites"], "method": "The Kubo–Greenwood formula, summed by our own script on the levels and velocities of plane-wave PAW DFT in VASP 6.6.1, in r²SCAN, PBEsol and LDA, all on structures that PBEsol relaxed at 520 eV on 2×2×2 k-points. Each method has one self-consistent run on each cell, on 8 other inequivalent k-points, at 400 eV, with a Gaussian smearing of 0.1 eV and the PBE PAW datasets C, Al and Rh. The runs have no spin, and no moments were tried. A periodic cell conducts perfectly by itself, so each one's conductivity, as a mean over directions, was summed with an added scattering rate η of 0.1 to 0.5 eV (a Lorentzian's half width), and fitted to 1/(ρ + aη) + cη. The result is the cells' mean ρ, and the extrapolation is our own. The atoms are at rest, so it leaves out phonons, as well as grain boundaries, surfaces, spin–orbit coupling and localisation beyond the cell.", "structures found by": "Three supercells of different shapes each had 106 Rh and 106 Al sites. In each, 6 C atoms were put at random, but at least 2.45 Å apart, on images of one place. That place is the lowest that the learned potential PET-MAD found for a lone one, by relaxing it from 4 holes and points between neighbours. Each cell was shaken and relaxed on PET-MAD, and PBEsol then relaxed its atoms and its cell. The disorder is frozen in, and wasn't annealed. We didn't calculate whether the crystal would hold so much, or would hold it in this form, so a real film may instead have other defects, clusters or a second phase.", "our tests": "We compared about 680 of our results with about 3 defects for each 100 sites, in PBEsol, with the dilute limit by another method and program, which they needn't match exactly. In hosts with ample carriers, about 530 defects with no spin gave a median of 0.99 times that limit, with four fifths between 0.78 and 1.22 times, and all between 0.3 and 2.5. Another 70 weak scatterers, whose limit is under 5 µΩ·cm, gave 0.8 to 2.3 times, and 34 that were run with spin 0.2 to 1.9. In semimetals and other hosts with few carriers, 46 gave 0.1 to 3.3 times. That leaves out the cases that we call unresolved and ten whose guests lay in another place, and no larger amount was compared. The functionals share these errors, so their spread is no bound on them.", "lab check": "This method narrowly passed its lab check on crystals. r²SCAN (or PBEsol, for three with moments) was off by a factor of 1.32 on average, where our limit for passing is 1.35, against the measured residual resistivities of 21 crystals with 2 to 26% of vacancies or solutes. It gave 0.6 to 1.3 times the measured value, but 3.5 times for one nitride whose perfect crystal is unstable. It put in the right order all ten pairs that differ only in amount, and whose measured values differ by over 20%. None had interstitials or exchanged atoms, and none was of NiAl, TiN, Ru, Mo, Rh or Ir.", "doubts": ["Some of these results are doubtful; see the notes after them."], "results": {"r²SCAN": {"the residual resistivity, in µΩ·cm": 42.6, "the same from each cell alone, µΩ·cm": [39.2, 30.6, 58.1], "the same from η of 0.2 to 0.6 eV, µΩ·cm": 48.0, "the same for the perfect crystal, which should give zero, µΩ·cm": 0.7, "states at the Fermi level, per eV and atom": 0.34, "the perfect crystal's states there": 0.23}, "PBEsol": {"the residual resistivity, in µΩ·cm": 42.1, "the same from each cell alone, µΩ·cm": [39.7, 32.6, 53.9], "the same from η of 0.2 to 0.6 eV, µΩ·cm": 47.3, "the same for the perfect crystal, which should give zero, µΩ·cm": 0.7, "states at the Fermi level, per eV and atom": 0.37, "the perfect crystal's states there": 0.25}, "LDA": {"the residual resistivity, in µΩ·cm": 41.9, "the same from each cell alone, µΩ·cm": [39.9, 33.0, 52.8], "the same from η of 0.2 to 0.6 eV, µΩ·cm": 46.9, "the same for the perfect crystal, which should give zero, µΩ·cm": 0.7, "states at the Fermi level, per eV and atom": 0.37, "the perfect crystal's states there": 0.25}}, "the methods' range, as % of their mean": 2, "the resistivity over the number of defects for each 100 of all the sites, µΩ·cm": {"r²SCAN": 15, "PBEsol": 15, "LDA": 15}, "the relaxed cells, in PBEsol": {"density, g/cm³": 8.06, "the perfect crystal's density, g/cm³": 8.22, "swelling over the perfect crystal with as many sites, % by volume (unsure by 0.5 points or more)": 2.6, "a guest's mean number of host atoms within 1.25 times its distance from the second nearest": {"Al": 2.0, "Rh": 3.9}, "the largest principal strain of any cell against the perfect crystal, at equal volumes, % (unsure by up to 2 points)": 3.5, "rms move of the atoms from their sites, Å": 0.11, "shortest and typical distance from an atom of the first element to the nearest of the second, Å": {"C–C": [2.74, 4.22], "C–Al": [1.86, 1.88], "C–Rh": [2.06, 2.09], "Al–Al": [2.49, 2.93], "Al–Rh": [2.4, 2.55], "Rh–Rh": [2.83, 2.93]}}, "the first cell": {"vectors, Å": [[-0.002, -12.228, 5.877], [2.995, -6.12, -11.768], [14.954, 3.058, 2.938]], "atoms, Å": [["C", 14.94, -7.68, -7.35], ["C", 4.48, -12.17, -1.62], ["C", 8.99, 1.54, 1.4], ["C", 4.48, -15.26, -4.17], ["C", 13.48, -9.18, 4.4], ["C", 4.48, -6.16, -7.37], ["Al", 4.51, -10.77, -7.33], ["Al", 4.49, -17.13, -4.48], ["Al", 4.49, -13.38, -4.36], ["Al", 4.47, -14.03, -1.49], ["Al", 4.49, -10.64, -4.36], ["Al", 4.49, -10.31, -1.47], ["Al", 4.49, -10.67, 1.46], ["Al", 4.47, -10.7, 4.42], ["Al", 4.52, -8.03, -7.36], ["Al", 4.49, -7.65, -4.43], ["Al", 4.51, -7.57, -1.49], ["Al", 4.51, -7.64, 1.49], ["Al", 4.49, -7.64, 4.44], ["Al", 4.49, -4.29, -7.45], ["Al", 4.49, -4.56, -4.45], ["Al", 4.51, -4.59, -1.51], ["Al", 4.52, -4.63, 1.45], ["Al", 7.51, -10.73, -7.35], ["Al", 4.48, -13.75, 1.43], ["Al", 4.49, -1.56, -1.52], ["Al", 4.48, -1.59, 1.46], ["Al", 7.44, -16.87, -4.44], ["Al", 7.54, -13.69, -4.41], ["Al", 7.54, -13.73, -1.46], ["Al", 7.52, -10.67, -4.38], ["Al", 7.52, -10.62, -1.45], ["Al", 7.48, -10.69, 1.48], ["Al", 7.47, -10.7, 4.43], ["Al", 7.48, -7.72, -7.35], ["Al", 7.49, -7.62, -4.44], ["Al", 7.5, -7.61, -1.47], ["Al", 7.5, -7.64, 1.5], ["Al", 7.48, -7.64, 4.43], ["Al", 10.47, -13.71, -4.41], ["Al", 7.52, -4.57, -7.38], ["Al", 7.49, -4.58, -4.44], ["Al", 7.48, -4.59, -1.49], ["Al", 7.46, -4.62, 1.45], ["Al", 10.46, -10.72, -7.35], ["Al", 7.48, -13.73, 1.45], ["Al", 7.47, -1.55, -1.48], ["Al", 7.43, -1.59, 1.45], ["Al", 10.39, -7.66, -7.38], ["Al", 10.12, -16.84, -4.43], ["Al", 10.49, -13.73, -1.49], ["Al", 10.47, -10.68, -4.39], ["Al", 10.48, -10.67, -1.45], ["Al", 10.47, -10.7, 1.5], ["Al", 10.48, -10.75, 4.45], ["Al", 10.45, -7.63, -4.43], ["Al", 10.47, -7.63, -1.46], ["Al", 10.47, -7.63, 1.5], ["Al", 10.47, -7.59, 4.43], ["Al", 13.5, -13.7, -4.41], ["Al", 10.44, -4.58, -7.4], ["Al", 10.45, -4.58, -4.44], ["Al", 10.46, -4.6, -1.48], ["Al", 10.44, -4.59, 1.46], ["Al", 10.43, -4.58, 4.42], ["Al", 10.45, -1.55, -4.43], ["Al", 10.45, -1.58, -1.47], ["Al", 10.44, -1.6, 1.47], ["Al", 13.08, -7.65, -7.39], ["Al", 10.85, 1.51, 1.44], ["Al", 13.46, -13.76, -1.5], ["Al", 13.44, -10.67, -4.4], ["Al", 13.43, -10.67, -1.46], ["Al", 13.42, -10.73, 1.48], ["Al", 13.45, -11.06, 4.42], ["Al", 13.41, -7.63, -4.43], ["Al", 13.43, -7.63, -1.47], ["Al", 13.44, -7.59, 1.48], ["Al", 13.48, -7.28, 4.43], ["Al", 13.49, -7.57, 7.38], ["Al", 13.44, -4.59, -7.42], ["Al", 13.44, -4.61, -4.45], ["Al", 13.44, -4.61, -1.49], ["Al", 13.46, -4.58, 1.47], ["Al", 13.5, -4.54, 4.43], ["Al", 16.46, -10.67, -4.38], ["Al", 13.43, -1.57, -4.44], ["Al", 13.46, -1.64, -1.49], ["Al", 13.51, -1.59, 1.46], ["Al", 13.81, -1.58, 4.38], ["Al", 13.53, 1.45, 1.45], ["Al", 16.48, -4.62, -7.38], ["Al", 16.41, -13.79, -1.48], ["Al", 16.36, -10.64, -1.46], ["Al", 16.35, -10.71, 1.47], ["Al", 1.5, -13.78, 1.45], ["Al", 16.45, -7.65, -4.42], ["Al", 16.4, -7.62, -1.45], ["Al", 1.45, -10.62, -1.45], ["Al", 1.52, -10.66, 1.47], ["Al", 1.5, -10.7, 4.42], ["Al", 16.43, -4.65, -4.44], ["Al", 16.44, -4.59, -1.52], ["Al", 1.53, -7.62, -1.5], ["Al", 1.53, -7.62, 1.5], ["Al", 4.52, -13.74, -7.29], ["Al", 16.4, -1.56, -4.45], ["Al", 1.49, -4.63, -4.44], ["Al", 1.55, -4.62, -1.49], ["Al", 1.58, -4.63, 1.47], ["Al", 1.52, -1.56, -1.51], ["Al", 4.52, -7.75, -10.31], ["Rh", 3.05, -12.26, -8.79], ["Rh", 14.95, 3.0, 2.9], ["Rh", 2.98, -15.25, -5.81], ["Rh", 2.77, -15.27, -2.97], ["Rh", 2.96, -12.18, -5.86], ["Rh", 2.81, -12.18, -2.9], ["Rh", 2.97, -12.2, -0.04], ["Rh", 3.0, -12.23, 2.91], ["Rh", 3.02, -9.25, -8.83], ["Rh", 2.97, -9.21, -5.87], ["Rh", 2.97, -9.09, -2.96], ["Rh", 2.98, -9.09, 0.03], ["Rh", 3.0, -9.17, 2.98], ["Rh", 2.95, -6.17, -8.83], ["Rh", 2.96, -6.14, -5.92], ["Rh", 3.01, -6.09, -2.99], ["Rh", 3.03, -6.11, -0.01], ["Rh", 3.03, -6.15, 2.96], ["Rh", 2.94, -3.08, -5.89], ["Rh", 3.0, -3.07, -2.98], ["Rh", 3.03, -3.1, -0.03], ["Rh", 3.0, -0.08, -0.03], ["Rh", 5.98, -15.28, -5.82], ["Rh", 6.18, -15.25, -2.97], ["Rh", 6.03, -12.19, -5.86], ["Rh", 6.14, -12.16, -2.9], ["Rh", 6.0, -12.19, -0.04], ["Rh", 5.98, -12.23, 2.92], ["Rh", 6.03, -9.28, -8.84], ["Rh", 6.02, -9.22, -5.86], ["Rh", 6.02, -9.08, -2.95], ["Rh", 6.02, -9.1, 0.03], ["Rh", 5.99, -9.17, 2.95], ["Rh", 5.94, -9.14, 5.87], ["Rh", 6.01, -6.18, -8.83], ["Rh", 6.0, -6.11, -5.91], ["Rh", 5.99, -6.07, -2.98], ["Rh", 6.0, -6.11, -0.01], ["Rh", 6.0, -6.14, 2.95], ["Rh", 6.02, -3.05, -5.89], ["Rh", 5.99, -3.05, -2.97], ["Rh", 5.98, -3.09, -0.03], ["Rh", 5.97, -3.11, 2.93], ["Rh", 5.94, -0.06, -0.04], ["Rh", 9.02, -15.23, -2.93], ["Rh", 9.0, -12.21, -5.88], ["Rh", 9.04, -12.17, -2.93], ["Rh", 8.98, -12.2, 0.01], ["Rh", 8.97, -12.23, 2.96], ["Rh", 8.97, -9.18, -5.88], ["Rh", 8.99, -9.13, -2.94], ["Rh", 8.98, -9.15, 0.02], ["Rh", 8.98, -9.18, 2.97], ["Rh", 8.98, -9.07, 5.91], ["Rh", 8.91, -6.18, -8.83], ["Rh", 8.95, -6.11, -5.9], ["Rh", 8.97, -6.1, -2.96], ["Rh", 8.98, -6.13, 0.0], ["Rh", 8.97, -6.12, 2.94], ["Rh", 8.98, -3.04, -5.89], ["Rh", 8.96, -3.06, -2.96], ["Rh", 8.96, -3.12, -0.02], ["Rh", 8.91, -3.12, 2.92], ["Rh", 8.96, -0.11, 0.02], ["Rh", 11.99, -15.23, -2.99], ["Rh", 11.97, -12.19, -5.88], ["Rh", 11.99, -12.18, -2.93], ["Rh", 11.93, -12.23, 0.0], ["Rh", 11.93, -12.32, 2.93], ["Rh", 11.91, -9.18, -5.87], ["Rh", 11.95, -9.14, -2.93], ["Rh", 11.93, -9.16, 0.03], ["Rh", 11.94, -9.17, 2.95], ["Rh", 12.01, -9.1, 5.87], ["Rh", 11.89, -6.16, -8.91], ["Rh", 11.9, -6.09, -5.91], ["Rh", 11.94, -6.11, -2.96], ["Rh", 11.95, -6.11, 0.0], ["Rh", 11.95, -6.06, 2.93], ["Rh", 11.96, -6.02, 5.91], ["Rh", 11.95, -3.07, -5.92], ["Rh", 11.94, -3.1, -2.97], ["Rh", 11.96, -3.13, 0.0], ["Rh", 11.96, -3.1, 2.95], ["Rh", 11.99, -0.16, 0.01], ["Rh", 12.02, -0.04, 2.95], ["Rh", 15.0, -15.26, -2.97], ["Rh", 14.96, -12.18, -2.93], ["Rh", 14.86, -12.23, -0.01], ["Rh", 14.94, -12.31, 2.92], ["Rh", 14.95, -9.18, -5.87], ["Rh", 14.92, -9.14, -2.95], ["Rh", 14.86, -9.14, 0.02], ["Rh", 14.96, -9.14, 2.94], ["Rh", 14.99, -9.16, 5.88], ["Rh", 14.94, -6.11, -5.92], ["Rh", 14.93, -6.13, -2.97], ["Rh", 14.94, -6.09, -0.01], ["Rh", 14.98, -6.04, 2.94], ["Rh", 15.0, -6.05, 5.94], ["Rh", 14.93, -3.09, -5.91], ["Rh", 14.94, -3.12, -2.97], ["Rh", 14.97, -3.1, -0.02], ["Rh", 15.03, -3.09, 2.91], ["Rh", 15.0, -0.09, -0.01], ["Rh", 15.03, -0.04, 2.91]]}, "notes_on_the_results": {"doubts": ["In r²SCAN the cells differ so much that the value is over 15% unsure.", "A cell changed its shape by 4%, which a film's surroundings might not allow."]}, "run_times": ["relaxations with the learned potential PET-MAD, and not DFT, 5 runs (55 to 218 atoms): 23 to 44 s each on 4 vCPUs (AMD EPYC, Intel Xeon).", "PBEsol relaxation, in VASP, 6 runs (212 to 218 atoms): 560 to 6,022 s each on 32 vCPUs (AMD EPYC, Intel Xeon).", "r²SCAN single point with optical matrix elements, in VASP, 6 runs (212 to 218 atoms): 1,160 to 3,821 s each on 32 vCPUs (AMD EPYC, Intel Xeon).", "PBEsol single point with optical matrix elements, in VASP, 6 runs (212 to 218 atoms): 842 to 2,300 s each on 32 vCPUs (AMD EPYC, Intel Xeon).", "LDA single point with optical matrix elements, in VASP, 6 runs (212 to 218 atoms): 1,152 to 2,399 s each on 32 vCPUs (AMD EPYC)."]}